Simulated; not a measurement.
{"formula": "Tl2GeS3", "space_group": "P-1", "property": "spin–orbit splittings at the band edges", "method": {"name": "r²SCAN with spin–orbit coupling", "program": "dft", "known_error": "In our tests on 11 semiconductors with no atom heavier than tellurium, r²SCAN's split-off energies were typically 5% under the measured ones (in Carrier and Wei, arXiv:cond-mat/0403409), while its gaps are usually too narrow, and its spin splittings have had only one test against measurement (Sakano et al., arXiv:1205.3005)."}, "notes": ["The bands, and so the gap, were made self-consistent with spin–orbit coupling, with no atom moved.", "The crystal has an inversion, which with time reversal keeps every level twofold, so no band's spins are split.", "Coordinates of k are in the reciprocal axes of the conventional cell.", "The remaining notes are on the crystal's structure and ground state.", "The gap in r²SCAN+rVV10 is typically 20 to 30% too narrow, by our tests."], "caution": "The crystal's structure or ground state is in some doubt; see the notes after the results.", "structure": {"cell": {"a": 6.699, "b": 6.655, "c": 8.385, "alpha": 90.83, "beta": 68.78, "gamma": 67.44}, "sites": [["Tl", "2i", 0.1131, 0.059, 0.1714], ["Tl", "2i", 0.2548, 0.3127, 0.6126], ["Ge", "2i", 0.4307, 0.4527, 0.1862], ["S", "2i", 0.2375, 0.5284, 0.0046], ["S", "2i", 0.2454, 0.7114, 0.4142], ["S", "2i", 0.4907, 0.8842, 0.7663]], "relaxed_in": "r²SCAN+rVV10", "starting_structure": "a calculated one from the Materials Project"}, "values": {"r²SCAN_gap_without_the_coupling_eV": 1.77, "r²SCAN_gap_with_the_coupling_eV": 1.71, "valence_top_at": "near k = (0.58, 0.34, −0.04)", "conduction_bottom_at": "near k = (−0.02, 0.2, 0.44)", "valence_spin_splitting_meV": 0, "valence_spin_splitting_coefficient_α_eV_Å": 0, "conduction_spin_splitting_meV": 0, "conduction_spin_splitting_coefficient_α_eV_Å": 0}, "measured": ["Measured: band gap 2.3 eV."], "ground_state": {"method": "r²SCAN+rVV10", "program": "dft", "energy_above_hull_meV_per_atom": 0, "magnetic_order": "none"}, "notes_on_the_results": {"notes": ["Without the coupling, neither edge is a threefold level that lies clear of the other bands, so no split-off energy is given.", "The remaining notes are on the crystal's structure and ground state.", "Learned potentials relaxed some other structures of this formula and put them higher, and DFT didn't calculate them, so one may still be lower."]}, "run_times": {"this_property": ["r²SCAN single point (12 atoms, 36 k-points): 9 s on 4 vCPUs (AMD EPYC).", "r²SCAN single point (12 atoms, 120 k-points): 9 s on 16 vCPUs (AMD EPYC).", "r²SCAN single point with band energies, 2 runs (12 atoms, 36 k-points): 6 s (bands at 37 k-points) and 9 s (bands at 102 k-points) on 16 vCPUs (AMD EPYC).", "r²SCAN single point with band energies (12 atoms, 36 k-points, bands at 15 k-points): 12 s on 4 vCPUs (AMD EPYC).", "r²SCAN+SOC single point with band energies (12 atoms, 36 k-points, with a search for the band edges over many further k-points): 16 s on 16 vCPUs (AMD EPYC).", "Together these used 12 vCPU-minutes."]}}